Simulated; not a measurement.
{"formula": "LiMgCrF6", "space_group": "P-31c", "property": "relaxed structure and formation energy", "method": {"name": "r²SCAN+U (U = 1 eV on Cr)", "program": "dft", "known_error": "On oxides and halides with a U in our tests, it missed measured formation enthalpies by 0.03 eV per atom and volumes by 1% on average. Its competing phases and elements may have used any of our builds. Put on one zero, their energies agreed within 0.13 meV per atom in nine of ten, but about one magnetic run in fifty ended in another state."}, "notes": ["A learned potential took the relaxation's first steps, and DFT finished it. No distortion of lower symmetry was looked for, except any that an order of spins or orbitals brings, so the crystal may be unstable against one.", "The hull is built from a list of measured and predicted phases of these elements, in the same method. Most of those were relaxed by a learned potential and then loosely by DFT, which in a few left the potential's cell as it was.", "The energies of the metals with a U, and of O₂, F₂ and Cl₂, each have a shift that is fitted to measured formation enthalpies.", "In our tests on fluorides of Cr and Co, the method favoured the metal's higher valence by about 0.2 eV per metal atom, which bears on the energy above the hull.", "The formation energy is relative to bcc Li, hcp Mg, Cr's fitted energy and F₂'s fitted energy.", "In our tests on five chlorides and bromides, the gap in r²SCAN with a U was up to 1.5 eV too narrow. We have tested no fluoride, whose gap may be several eV too narrow.", "r²SCAN+U can choose the wrong magnetic order, or give one to a crystal that really has none."], "caution": "Some of these results are doubtful; see the notes after them.", "structure": {"cell": {"a": 4.92, "c": 8.858}, "sites": [["Li", "2c", "1/3", "2/3", 0.25], ["Mg", "2b", 0, 0, 0], ["Cr", "2d", "2/3", "1/3", 0.25], ["F", "12i", 0.0121, 0.3414, 0.63]], "relaxed_in": "r²SCAN+U (U = 1 eV on Cr)", "before_relaxation": {"source": "a guess, made by putting other elements into another crystal's structure, and relaxing or resizing it with learned potentials", "space_group": "P-31c", "cell": {"a": 4.905, "c": 8.855}, "sites": [["Li", "2c", "1/3", "2/3", 0.25], ["Mg", "2b", 0, 0, 0], ["Cr", "2d", "2/3", "1/3", 0.25], ["F", "12i", 0.0104, 0.3407, 0.63]]}}, "values": {"formation_energy_eV_per_atom": -3.36, "energy_above_hull_meV_per_atom": 11, "band_gap_eV": 4.2, "gap_is_direct": true, "least_direct_gap_eV": 4.2, "density_g_per_cm3": 3.53, "volume_Å3_per_atom": 10.32, "magnetic_order": "ferromagnetic", "kind_of_order_is_decided_in_this_method": false, "net_moment_μB_per_formula_unit": 3.0, "dimensions_of_bonding": 3, "is_polar": false, "nearest_neighbours_Å": {"Cr–F": 1.91, "Li–F": 1.99, "Mg–F": 2.01}, "neighbours": {"Li": "6 F at 1.99 Å [LiF₆ octahedron, angles 84 to 94°]", "Mg": "6 F at 2.01 Å [MgF₆ octahedron]", "Cr": "6 F at 1.91 Å [CrF₆ octahedron]", "F": "1 Cr at 1.91 Å, 1 Li at 1.99 Å and 1 Mg at 2.01 Å"}, "shortest_distances_of_other_pairs_Å": {"Li–Cr": 2.84, "Li–Mg": 3.6, "Mg–Cr": 3.6}, "lowest_mixture_of_other_formulas": [{"formula": "LiCrF4", "space_group": "P2_1/c", "share_of_atoms": 0.667, "formation_energy_eV_per_atom": -3.106, "structure_is_by_analogy": true}, {"formula": "MgF2", "space_group": "P4_2/mnm", "share_of_atoms": 0.333, "formation_energy_eV_per_atom": -3.849, "structure_is_from": "the Materials Project"}], "energy_above_that_mixture_meV_per_atom": -6}, "notes_on_the_results": {"notes": ["The lowest orders that were compared lie within 1 meV per magnetic atom of each other, so in this method the crystal would order only below about 10 K, if at all, unless other pairs of spins couple more strongly.", "Through its 6 F, Li shares edges with 3 Cr, and corners with 6 Mg. Through its 6 F, Mg shares corners with 6 Li and 6 Cr. Through its 6 F, Cr shares edges with 3 Li, and corners with 6 Mg.", "The crystal lies 11 meV per atom above another structure of this formula, one from our own calculations in space group P4_2nm. That structure has a formation energy of −3.371 eV per atom and 10.6 Å³ per atom, and is listed with 18 atoms in its primitive cell. On its own mesh of k-points, that structure's gap is 4.1 eV in r²SCAN+U (a full calculation may find another magnetic order, and a gap that differs by about 1 eV).", "The relaxed crystal is itself among the listed phases, one built by analogy with a form of LiCdCrF₆.", "The magnetic order is undecided, since the lowest states are too close to rank with confidence.", "Occupations of the d shells' natural orbitals, out of 1 for each spin, with U = 1 eV on Cr: Cr, majority 0.98 × 3, 0.24 × 2 and minority 0.20 × 2, 0.09 × 2, 0.08.", "The band gap is direct, at a point near k = (0.47, −0.24, 0.29). Both edges of the gap belong to the majority spin. The valence bands are as high at a point near k = (0.54, −0.07, 0.28), to within 0.01 eV. Here k is in the reciprocal axes of the conventional cell."]}, "run_times": {"relaxation_and_ground_state": ["The learned potential PET-OMat, first guess at the structure, which DFT may not use (18 atoms): 6 s on 4 vCPUs (AMD EPYC).", "r²SCAN+U single point, 5 runs (18 atoms): from 8 s (48 k-points, light settings) to 16 s (48 k-points, spin-polarised, light settings) on 4 vCPUs (Intel Xeon), summing to 64 s.", "r²SCAN+U single point, 6 runs (spin-polarised): from 7 s (36 atoms, 32 k-points, light settings) to 40 s (36 atoms, 160 k-points) on 16 vCPUs (Intel Xeon), summing to 90 s.", "r²SCAN+U relaxation (18 atoms, 75 k-points, spin-polarised, 6 steps): 10 s on 16 vCPUs (Intel Xeon).", "r²SCAN+U single point with band energies, 3 runs (18 atoms, 320 k-points, spin-polarised): from 10 s (bands at 27 k-points) to 18 s (bands at 71 k-points) on 16 vCPUs (Intel Xeon), summing to 39 s.", "Together these used 42 vCPU-minutes."]}}